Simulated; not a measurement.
{"formula": "Ba3Au4Zn7", "space_group": "C2/m", "property": "relaxed structure and formation energy", "method": {"name": "r²SCAN", "program": "dft", "known_error": "On alloys and other crystals with few anions or none in our tests, it missed measured formation enthalpies by 0.05 eV per atom and volumes by 1.5% on average. Its competing phases and elements may have used any of our builds. Put on one zero, their energies agreed within 0.13 meV per atom in nine of ten, but about one magnetic run in fifty ended in another state."}, "notes": ["DFT took every step of the relaxation. No distortion of lower symmetry was looked for, except any that an order of spins or orbitals brings, so the crystal may be unstable against one.", "The values with spin–orbit coupling rest on a further run, with no atom moved. All the others leave it out.", "The hull is built from a list of measured and predicted phases of these elements, in the same method. Most of those were relaxed by a learned potential and then loosely by DFT, which in a few left the potential's cell as it was.", "In our tests the cohesive energies of 22 transition metals missed by 0.4 eV per atom on average, and a compound carries its elements' errors in proportion.", "The states at the Fermi level are averaged over about 0.1 eV.", "A label such as Ba1 counts that element's sites, in the structure's order.", "The formation energy is relative to bcc Ba, fcc Au and hcp Zn.", "Our list of phases has no other structure of this formula, so none was compared."], "caution": "Some of these results are doubtful; see the notes after them.", "values": {"formation_energy_eV_per_atom": -0.432, "energy_above_hull_meV_per_atom": 63, "cohesive_energy_eV_per_atom": 2.58, "band_gap_eV": 0.0, "states_at_fermi_level_per_eV_per_atom": 0.4, "unenhanced_sommerfeld_coefficient_mJ_per_K2_per_mol_of_atoms": 0.94, "density_g_per_cm3": 8.53, "volume_Å3_per_atom": 23.04, "magnetic_order": "none", "formation_energy_with_spin_orbit_eV_per_atom": -0.438, "band_gap_with_spin_orbit_eV": 0.0, "states_at_fermi_level_with_spin_orbit_per_eV_per_atom": 0.4, "dimensions_of_bonding": 3, "is_polar": false, "nearest_neighbours_Å": {"Zn–Zn": 2.52, "Au–Zn": 2.63, "Ba–Au": 3.19}, "neighbours": {"Ba1": "6 Au (2 at 3.19 and 4 at 3.32 Å) and 6 Zn (2 at 3.24 and 4 at 3.44 Å)", "Ba2": "5 Au (2 at 3.37, 2 at 3.41 and 1 at 3.62 Å) and 8 Zn at 3.43 to 3.75 Å", "Au1": "5 Zn (2 at 2.63, 1 at 2.66 and 2 at 2.84 Å) and 3 Ba (1 at 3.19 and 2 at 3.37 Å)", "Au2": "4 Zn (2 at 2.64, 1 at 2.73 and 1 at 2.79 Å) and 5 Ba (2 at 3.32, 2 at 3.41 and 1 at 3.62 Å)", "Zn1": "6 Zn (2 at 2.52 and 4 at 2.65 Å) and 2 Au at 2.66 Å", "Zn2": "3 Zn (1 at 2.52 and 2 at 2.80 Å), 2 Au at 2.64 Å and 4 Ba (1 at 3.24, 2 at 3.43 and 1 at 3.75 Å) [1 more Au at 3.39 Å]", "Zn3": "3 Au (2 at 2.63 and 1 at 2.73 Å), 1 Zn at 2.93 Å and 5 Ba (2 at 3.44 and 3 at 3.46 Å)", "Zn4": "6 Zn at 2.65 to 2.94 Å, 3 Au (1 at 2.79 and 2 at 2.84 Å) and 2 Ba at 3.64 and 3.74 Å"}, "lowest_mixture_of_other_formulas": [{"formula": "Ba2Au3Zn", "space_group": "Fmmm", "share_of_atoms": 0.514, "formation_energy_eV_per_atom": -0.712, "structure_is_from": "OQMD"}, {"formula": "BaZn13", "space_group": "Fm-3c", "share_of_atoms": 0.4, "formation_energy_eV_per_atom": -0.216, "structure_is_from": "the Materials Project"}, {"formula": "BaAu2Zn3", "space_group": "Cmcm", "share_of_atoms": 0.086, "formation_energy_eV_per_atom": -0.493, "structure_is_from": "our own calculations"}], "energy_above_that_mixture_meV_per_atom": 63}, "structure": {"cell": {"a": 17.903, "b": 4.403, "c": 9.377, "beta": 119.21}, "sites": [["Ba", "2a", 0, 0, 0], ["Ba", "4i", 0.2832, 0, 0.2912], ["Au", "4i", 0.1111, 0, 0.8179], ["Au", "4i", 0.3676, 0, 0.7296], ["Zn", "2c", 0, 0, 0.5], ["Zn", "4i", 0.1056, 0, 0.3952], ["Zn", "4i", 0.3539, 0, 1.0073], ["Zn", "4i", 0.5017, 0, 0.6584]], "relaxed_in": "r²SCAN", "before_relaxation": {"source": "a guess, made by putting other elements into a known structure and scaling its cell", "space_group": "C2/m", "cell": {"a": 16.892, "b": 4.544, "c": 9.946, "beta": 124.03}, "sites": [["Ba", "2a", 0, 0, 0], ["Ba", "4i", 0.308, 0, 0.3004], ["Au", "4i", 0.1243, 0, 0.8403], ["Au", "4i", 0.3425, 0, 0.7255], ["Zn", "2c", 0, 0, 0.5], ["Zn", "4i", 0.1553, 0, 0.4282], ["Zn", "4i", 0.3239, 0, 0.9746], ["Zn", "4i", 0.4971, 0, 0.7074]]}}, "notes_on_the_results": {"notes": ["The crystal's relaxation moved far from the starting structure.", "Started from a learned potential's guess instead, DFT relaxes the crystal into another form, which isn't clearly lower.", "No lower state came from starting with parallel spins."]}, "run_times": {"relaxation_and_ground_state": ["The learned potential PET-MAD, first guess at the structure, which DFT may not use (14 atoms): 14 s on 4 vCPUs (Intel Xeon).", "r²SCAN single point, 4 runs (14 atoms): from 24 s (108 k-points, light settings) to 48 s (36 k-points, spin-polarised) on 4 vCPUs (Intel Xeon), summing to 2.3 min.", "r²SCAN single point, 6 runs (14 atoms): from 9 s (108 k-points, spin-polarised, light settings) to 23 s (288 k-points) on 16 vCPUs, summing to 94 s.", "r²SCAN relaxation, 5 runs (14 atoms): from 9 s (48 k-points, 2 steps) to 32 s (288 k-points, 5 steps) on 16 vCPUs, summing to 1.7 min.", "r²SCAN single point with band energies (14 atoms, 135 k-points, bands at 225 k-points): 30 s on 16 vCPUs (Intel Xeon).", "r²SCAN single point with density of states (14 atoms, 60 k-points, 480-point k-mesh for the density of states): 27 s on 16 vCPUs (AMD EPYC).", "r²SCAN+SOC single point with density of states (14 atoms, 60 k-points, 480-point k-mesh for the density of states): 59 s on 16 vCPUs (Intel Xeon).", "Together these used 93 vCPU-minutes."]}}